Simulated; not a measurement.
{"formula": "CoTe2", "space_group": "Pa-3", "property": "magnetic ordering temperature, exchange couplings and magnons", "method": {"name": "r²SCAN linear response, with a classical Monte Carlo", "program": "The DFT code and UppASD 6.0.2"}, "notes": ["The spins are turned slightly, with all the electrons free to relax, and the energy is mapped on E = −Σ J e·e over pairs of unit vectors, so a positive J favours parallel spins.", "The Curie–Weiss temperature is much rougher than an ordering temperature, and can have the wrong sign where couplings compete.", "A coupling's neighbours are the number of such pairs that an atom of its first site has, on average.", "The values leave out spin–orbit coupling.", "The remaining notes are on the crystal's structure and ground state.", "A real form can lie above another if it is made at high pressure or temperature. DFT can also misrank two forms, as r²SCAN puts rutile above anatase, and hcp Co above bcc.", "r²SCAN can give a metal moments that are too large, or that the real one lacks, and can choose the wrong order."], "caution": "Some of these results are doubtful; see the notes after them.", "values": {"curie_temperature_K": 471, "mean_field_temperature_K": 542, "curie_weiss_temperature_K": 542, "model_keeps_the_order": true, "magnon_bandwidth_meV": 364, "spin_wave_stiffness_meV_Å2": 1620, "exchange_stiffness_pJ_per_m": 9.8, "mean_spins_with_what_they_induce_μB": {"Co": 0.98}, "chief_couplings": [{"pair": "Co–Co", "distance_Å": 4.51, "neighbours": 12, "J_meV": 8.6}, {"pair": "Co–Co", "distance_Å": 6.38, "neighbours": 6, "J_meV": 0.7}, {"pair": "Co–Co", "distance_Å": 7.81, "neighbours": 12, "J_meV": 1.9}, {"pair": "Co–Co", "distance_Å": 7.81, "neighbours": 12, "J_meV": 0.2}, {"pair": "Co–Co", "distance_Å": 9.02, "neighbours": 6, "J_meV": 0.7}, {"pair": "Co–Co", "distance_Å": 9.02, "neighbours": 6, "J_meV": -0.2}]}, "measured": ["Measured on CoTe2 (phase not stated): Curie-Weiss temperature -540 K (90 to 723 K)."], "structure": {"cell": {"a": 6.376}, "sites": [["Co", "4a", 0, 0, 0], ["Te", "8c", 0.3704, 0.3704, 0.3704]], "relaxed_in": "r²SCAN", "starting_structure": "a calculated one from the Materials Project"}, "ground_state": {"method": "r²SCAN", "program": "dft", "energy_above_hull_meV_per_atom": 22, "magnetic_order": "ferromagnetic"}, "notes_on_the_results": {"notes": ["In this calculation it is a metal.", "All of one atom's couplings add up to: Co +140 meV. The model fades them out between 12 and 24 Å, and each sum is of the faded ones, though the chief couplings are given whole.", "In the model this order is stable against every small turn, so no spiral, canting or other order lies lower.", "Moments this small change their size as they turn, which the model leaves out, so the temperatures may be wrong by a factor of two or more.", "The magnons are from linear spin-wave theory without anisotropy. The higher magnons would be broadened by the electrons' spin flips. The model holds these small moments at a fixed size, so its magnons may be far off.", "The response is on a k-mesh of 432 points, with a smearing of 0.1 eV.", "A metal's distant couplings converge slowly. In our test on 142 metals of up to 16 atoms, by the force theorem, a k-mesh 1.5 times as fine, with the couplings faded out by 36 Å, changed the mean-field temperature by a median 1%. It changed those stiffnesses and magnon speeds that we would give as values by a median 3%, and one in ten by over 14%, and it reversed the order's stability against small turns in 9 of the metals.", "The remaining notes are on the crystal's structure and ground state.", "The crystal lies 22 meV per atom above another structure of this formula, a measured one (COD 1011357) in space group Pnnm."]}, "run_times": {"this_property": ["r²SCAN single point (12 atoms, 54 k-points, spin-polarised, light settings): 14 s on 4 vCPUs (AMD EPYC).", "r²SCAN single point with exchange couplings (12 atoms, 432 k-points, spin-polarised): 3.6 min on 16 vCPUs (Intel Xeon).", "UppASD, classical Heisenberg Monte Carlo temperature scan with the model's ground state and spin waves (4 spins and 1,868 couplings per cell, supercells of some thousands of spins): 5.4 min on 2 vCPUs (AMD EPYC).", "Together these used 69 vCPU-minutes."]}}